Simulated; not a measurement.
{"formula": "Bi14MoO24", "space_group": "P1", "property": "Raman spectrum", "method": {"name": "harmonic modes at Γ, from force constants, Born charges and Raman tensors by perturbation theory in r²SCAN, with Placzek's formula for a powder's areas at 532 nm and 300 K, off resonance", "program": "The DFT code, with our own scripts for the modes, their symmetries and their areas", "known_error": "In our tests on 40 insulators, half of 110 measured Raman lines were met within 1.4%, and nine in ten within 7%; the line of largest area was the one that is measured strongest in 8 of 10 crystals (whose spectra we took from memory), and no efficiency was set against a measured one."}, "notes": ["Strongest means of largest area. Widths aren't calculated, and a narrow line may stand taller.", "Only a few kinds of bond are examined in naming a mode's motion, so it may also stretch others.", "Polar modes are given at their transverse frequencies, with only the Raman area that is scattered within about 15 cm⁻¹ of those. Their longitudinal and oblique waves scatter at other frequencies, and are left out of the lines, the total and the shares.", "The vibrations are calculated without spin–orbit coupling, which can shift them with such heavy atoms.", "Stability away from Γ wasn't calculated.", "The remaining notes are on the crystal's structure and ground state.", "With spin–orbit coupling a gap in r²SCAN is usually too narrow, so it needn't be nearer the real one than the gap without."], "caution": "The crystal's structure or ground state is in some doubt; see the notes after the results.", "structure": {"cell": {"a": 8.767, "b": 8.793, "c": 10.585, "alpha": 65.77, "beta": 65.8, "gamma": 89.85}, "sites": [["Bi", "1a", 0, 0, 0], ["Bi", "1a", 0.0249, 0.4947, 0.6617], ["Bi", "1a", 0.1157, 0.9342, 0.3539], ["Bi", "1a", 0.1979, 0.4081, 0.9973], ["Bi", "1a", 0.25, 0.8349, 0.6611], ["Bi", "1a", 0.3368, 0.339, 0.3229], ["Bi", "1a", 0.4061, 0.8055, 0.0034], ["Bi", "1a", 0.5345, 0.7504, 0.318], ["Bi", "1a", 0.5992, 0.2128, -0.0007], ["Bi", "1a", 0.6788, 0.7156, 0.6681], ["Bi", "1a", 0.745, 0.1459, 0.3212], ["Bi", "1a", 0.8145, 0.6225, 0.9784], ["Bi", "1a", 0.9042, 0.0591, 0.6675], ["Bi", "1a", 0.942, 0.5545, 0.3175], ["Mo", "1a", 0.4839, 0.3031, 0.6315], ["O", "1a", 0.0099, 0.8743, 0.8229], ["O", "1a", 0.0727, 0.5807, 0.816], ["O", "1a", 0.0896, 0.399, 0.4183], ["O", "1a", 0.1386, 0.7688, 0.1698], ["O", "1a", 0.1646, 0.0316, 0.5088], ["O", "1a", 0.226, 0.7328, 0.5081], ["O", "1a", 0.2713, 0.209, 0.6973], ["O", "1a", 0.2882, 0.2733, 0.1709], ["O", "1a", 0.3545, 0.6484, 0.9067], ["O", "1a", 0.4717, 0.9462, 0.1619], ["O", "1a", 0.4674, 0.6065, 0.1565], ["O", "1a", 0.4873, 0.4663, 0.6887], ["O", "1a", 0.581, 0.3951, 0.4268], ["O", "1a", 0.5886, 0.9032, 0.4164], ["O", "1a", 0.5984, 0.1497, 0.7002], ["O", "1a", 0.645, 0.2733, 0.1527], ["O", "1a", 0.711, 0.8171, 0.8247], ["O", "1a", 0.769, 0.516, 0.8177], ["O", "1a", 0.7994, 0.7841, 0.1472], ["O", "1a", 0.8468, 0.1549, 0.9057], ["O", "1a", 0.8663, 0.9766, 0.5079], ["O", "1a", 0.9229, 0.6742, 0.5084], ["O", "1a", 0.9603, 0.0917, 0.1755], ["O", "1a", 0.9832, 0.4619, 0.1449]], "relaxed_in": "r²SCAN", "starting_structure": "a calculated one from the Materials Project"}, "values": {"lines_allowed_by_symmetry": 114, "strongest_line_cm-1": 143, "strongest_line_percent_of_area": 30, "strongest_line_efficiency_1e-9_per_cm_per_sr": 1400, "total_efficiency_1e-9_per_cm_per_sr": 4600, "lines": [{"frequency_cm-1": 23, "symmetry": "A", "area_percent_of_strongest": null, "kinetic_energy_and_motion": "O 70%, Bi 27%; turns MoO₄ groups"}, {"frequency_cm-1": 30, "symmetry": "A", "area_percent_of_strongest": null, "kinetic_energy_and_motion": "Bi 82%, O 18%"}, {"frequency_cm-1": 32, "symmetry": "A", "area_percent_of_strongest": null, "kinetic_energy_and_motion": "Bi 80%, O 20%"}, {"frequency_cm-1": 41, "symmetry": "A", "area_percent_of_strongest": null, "kinetic_energy_and_motion": "Bi 69%, O 21%"}, {"frequency_cm-1": 44, "symmetry": "A", "area_percent_of_strongest": null, "kinetic_energy_and_motion": "Bi 77%, O 19%"}, {"frequency_cm-1": 45, "symmetry": "A", "area_percent_of_strongest": null, "kinetic_energy_and_motion": "Bi 89%"}, {"frequency_cm-1": 55, "symmetry": "A", "area_percent_of_strongest": 3, "kinetic_energy_and_motion": "Bi 69%, O 19%"}, {"frequency_cm-1": 56, "symmetry": "A", "area_percent_of_strongest": 3, "kinetic_energy_and_motion": "Bi 86%"}, {"frequency_cm-1": 58, "symmetry": "A", "area_percent_of_strongest": 4, "kinetic_energy_and_motion": "Bi 53%, O 33%"}, {"frequency_cm-1": 61, "symmetry": "A", "area_percent_of_strongest": 3, "kinetic_energy_and_motion": "Bi 77%"}, {"frequency_cm-1": 62, "symmetry": "A", "area_percent_of_strongest": 4, "kinetic_energy_and_motion": "Bi 83%"}, {"frequency_cm-1": 64, "symmetry": "A", "area_percent_of_strongest": 8, "kinetic_energy_and_motion": "Bi 92%"}, {"frequency_cm-1": 65, "symmetry": "A", "area_percent_of_strongest": 5, "kinetic_energy_and_motion": "Bi 69%, O 19%"}, {"frequency_cm-1": 66, "symmetry": "A", "area_percent_of_strongest": 1, "kinetic_energy_and_motion": "Bi 78%, O 17%"}, {"frequency_cm-1": 68, "symmetry": "A", "area_percent_of_strongest": 1, "kinetic_energy_and_motion": "Bi 85%"}, {"frequency_cm-1": 69, "symmetry": "A", "area_percent_of_strongest": 1, "kinetic_energy_and_motion": "Bi 62%, O 21%, Mo 18%"}, {"frequency_cm-1": 70, "symmetry": "A", "area_percent_of_strongest": 3, "kinetic_energy_and_motion": "Bi 93%"}, {"frequency_cm-1": 71, "symmetry": "A", "area_percent_of_strongest": 3, "kinetic_energy_and_motion": "Bi 92%"}, {"frequency_cm-1": 74, "symmetry": "A", "area_percent_of_strongest": 1, "kinetic_energy_and_motion": "Bi 91%"}, {"frequency_cm-1": 74, "symmetry": "A", "area_percent_of_strongest": "<1", "kinetic_energy_and_motion": "Bi 84%"}, {"frequency_cm-1": 76, "symmetry": "A", "area_percent_of_strongest": 1, "kinetic_energy_and_motion": "Bi 81%"}, {"frequency_cm-1": 77, "symmetry": "A", "area_percent_of_strongest": "<1", "kinetic_energy_and_motion": "Bi 59%, O 24%, Mo 17%"}, {"frequency_cm-1": 91, "symmetry": "A", "area_percent_of_strongest": 5, "kinetic_energy_and_motion": "Bi 85%"}, {"frequency_cm-1": 92, "symmetry": "A", "area_percent_of_strongest": 2, "kinetic_energy_and_motion": "Bi 91%"}, {"frequency_cm-1": 94, "symmetry": "A", "area_percent_of_strongest": 2, "kinetic_energy_and_motion": "Bi 64%, O 31%"}, {"frequency_cm-1": 96, "symmetry": "A", "area_percent_of_strongest": 3, "kinetic_energy_and_motion": "Bi 81%, O 16%"}, {"frequency_cm-1": 97, "symmetry": "A", "area_percent_of_strongest": 2, "kinetic_energy_and_motion": "Bi 67%, O 29%"}, {"frequency_cm-1": 98, "symmetry": "A", "area_percent_of_strongest": 1, "kinetic_energy_and_motion": "Bi 83%, O 16%"}, {"frequency_cm-1": 101, "symmetry": "A", "area_percent_of_strongest": 6, "kinetic_energy_and_motion": "Bi 75%, O 23%"}, {"frequency_cm-1": 102, "symmetry": "A", "area_percent_of_strongest": 6, "kinetic_energy_and_motion": "Bi 72%, O 27%"}, {"frequency_cm-1": 105, "symmetry": "A", "area_percent_of_strongest": 4, "kinetic_energy_and_motion": "Bi 84%, O 16%"}, {"frequency_cm-1": 107, "symmetry": "A", "area_percent_of_strongest": 9, "kinetic_energy_and_motion": "Bi 78%, O 21%"}, {"frequency_cm-1": 114, "symmetry": "A", "area_percent_of_strongest": 7, "kinetic_energy_and_motion": "Bi 75%, O 25%"}, {"frequency_cm-1": 115, "symmetry": "A", "area_percent_of_strongest": 7, "kinetic_energy_and_motion": "Bi 70%, O 29%"}, {"frequency_cm-1": 117, "symmetry": "A", "area_percent_of_strongest": 9, "kinetic_energy_and_motion": "Bi 75%, O 23%"}, {"frequency_cm-1": 119, "symmetry": "A", "area_percent_of_strongest": 8, "kinetic_energy_and_motion": "Bi 76%, O 23%"}, {"frequency_cm-1": 125, "symmetry": "A", "area_percent_of_strongest": 6, "kinetic_energy_and_motion": "Bi 60%, O 38%"}, {"frequency_cm-1": 126, "symmetry": "A", "area_percent_of_strongest": 3, "kinetic_energy_and_motion": "Bi 49%, O 47%"}, {"frequency_cm-1": 127, "symmetry": "A", "area_percent_of_strongest": 4, "kinetic_energy_and_motion": "Bi 79%, O 20%"}, {"frequency_cm-1": 130, "symmetry": "A", "area_percent_of_strongest": "<1", "kinetic_energy_and_motion": "O 71%, Bi 29%"}, {"frequency_cm-1": 132, "symmetry": "A", "area_percent_of_strongest": 2, "kinetic_energy_and_motion": "O 67%, Bi 33%"}, {"frequency_cm-1": 134, "symmetry": "A", "area_percent_of_strongest": 2, "kinetic_energy_and_motion": "O 69%, Bi 30%"}, {"frequency_cm-1": 136, "symmetry": "A", "area_percent_of_strongest": 3, "kinetic_energy_and_motion": "O 69%, Bi 31%"}, {"frequency_cm-1": 137, "symmetry": "A", "area_percent_of_strongest": 3, "kinetic_energy_and_motion": "O 69%, Bi 31%"}, {"frequency_cm-1": 143, "symmetry": "A", "area_percent_of_strongest": 100, "kinetic_energy_and_motion": "Bi 90%"}, {"frequency_cm-1": 152, "symmetry": "A", "area_percent_of_strongest": 1, "kinetic_energy_and_motion": "Bi 88%"}, {"frequency_cm-1": 159, "symmetry": "A", "area_percent_of_strongest": "<1", "kinetic_energy_and_motion": "Bi 70%, O 30%"}, {"frequency_cm-1": 160, "symmetry": "A", "area_percent_of_strongest": "<1", "kinetic_energy_and_motion": "Bi 70%, O 30%"}, {"frequency_cm-1": 166, "symmetry": "A", "area_percent_of_strongest": "<1", "kinetic_energy_and_motion": "Bi 55%, O 45%"}, {"frequency_cm-1": 170, "symmetry": "A", "area_percent_of_strongest": 5, "kinetic_energy_and_motion": "Bi 90%"}, {"frequency_cm-1": 188, "symmetry": "A", "area_percent_of_strongest": "<1", "kinetic_energy_and_motion": "O 69%, Bi 30%"}, {"frequency_cm-1": 193, "symmetry": "A", "area_percent_of_strongest": "<1", "kinetic_energy_and_motion": "O 74%, Bi 26%"}, {"frequency_cm-1": 200, "symmetry": "A", "area_percent_of_strongest": "<1", "kinetic_energy_and_motion": "O 72%, Bi 28%"}, {"frequency_cm-1": 202, "symmetry": "A", "area_percent_of_strongest": "<1", "kinetic_energy_and_motion": "O 72%, Bi 28%"}, {"frequency_cm-1": 205, "symmetry": "A", "area_percent_of_strongest": 1, "kinetic_energy_and_motion": "O 83%, Bi 17%"}, {"frequency_cm-1": 210, "symmetry": "A", "area_percent_of_strongest": "<1", "kinetic_energy_and_motion": "O 89%"}, {"frequency_cm-1": 213, "symmetry": "A", "area_percent_of_strongest": "<1", "kinetic_energy_and_motion": "O 88%"}, {"frequency_cm-1": 214, "symmetry": "A", "area_percent_of_strongest": "<1", "kinetic_energy_and_motion": "O 87%"}, {"frequency_cm-1": 234, "symmetry": "A", "area_percent_of_strongest": 3, "kinetic_energy_and_motion": "O 81%, Bi 19%"}, {"frequency_cm-1": 238, "symmetry": "A", "area_percent_of_strongest": 1, "kinetic_energy_and_motion": "O 85%"}, {"frequency_cm-1": 244, "symmetry": "A", "area_percent_of_strongest": 2, "kinetic_energy_and_motion": "O 87%; stretches Bi–O"}, {"frequency_cm-1": 249, "symmetry": "A", "area_percent_of_strongest": 1, "kinetic_energy_and_motion": "O 89%; stretches Bi–O"}, {"frequency_cm-1": 261, "symmetry": "A", "area_percent_of_strongest": "<1", "kinetic_energy_and_motion": "O 86%"}, {"frequency_cm-1": 273, "symmetry": "A", "area_percent_of_strongest": 1, "kinetic_energy_and_motion": "O 94%; stretches Bi–O"}, {"frequency_cm-1": 274, "symmetry": "A", "area_percent_of_strongest": 1, "kinetic_energy_and_motion": "O 84%"}, {"frequency_cm-1": 277, "symmetry": "A", "area_percent_of_strongest": 2, "kinetic_energy_and_motion": "O 93%; stretches Bi–O"}, {"frequency_cm-1": 280, "symmetry": "A", "area_percent_of_strongest": "<1", "kinetic_energy_and_motion": "O 95%"}, {"frequency_cm-1": 281, "symmetry": "A", "area_percent_of_strongest": "<1", "kinetic_energy_and_motion": "O 94%"}, {"frequency_cm-1": 285, "symmetry": "A", "area_percent_of_strongest": 1, "kinetic_energy_and_motion": "O 90%"}, {"frequency_cm-1": 287, "symmetry": "A", "area_percent_of_strongest": "<1", "kinetic_energy_and_motion": "O 91%; stretches Bi–O"}, {"frequency_cm-1": 290, "symmetry": "A", "area_percent_of_strongest": "<1", "kinetic_energy_and_motion": "O 94%"}, {"frequency_cm-1": 294, "symmetry": "A", "area_percent_of_strongest": 1, "kinetic_energy_and_motion": "O 96%"}, {"frequency_cm-1": 295, "symmetry": "A", "area_percent_of_strongest": 1, "kinetic_energy_and_motion": "O 97%"}, {"frequency_cm-1": 298, "symmetry": "A", "area_percent_of_strongest": 5, "kinetic_energy_and_motion": "O 96%; bends MoO₄ groups"}, {"frequency_cm-1": 307, "symmetry": "A", "area_percent_of_strongest": 2, "kinetic_energy_and_motion": "O 90%; bends MoO₄ groups"}, {"frequency_cm-1": 309, "symmetry": "A", "area_percent_of_strongest": "<1", "kinetic_energy_and_motion": "O 86%; bends MoO₄ groups"}, {"frequency_cm-1": 314, "symmetry": "A", "area_percent_of_strongest": "<1", "kinetic_energy_and_motion": "O 91%"}, {"frequency_cm-1": 317, "symmetry": "A", "area_percent_of_strongest": 2, "kinetic_energy_and_motion": "O 94%"}, {"frequency_cm-1": 323, "symmetry": "A", "area_percent_of_strongest": 3, "kinetic_energy_and_motion": "O 89%; bends MoO₄ groups"}, {"frequency_cm-1": 328, "symmetry": "A", "area_percent_of_strongest": "<1", "kinetic_energy_and_motion": "O 96%; stretches Bi–O"}, {"frequency_cm-1": 331, "symmetry": "A", "area_percent_of_strongest": "<1", "kinetic_energy_and_motion": "O 94%"}, {"frequency_cm-1": 336, "symmetry": "A", "area_percent_of_strongest": "<1", "kinetic_energy_and_motion": "O 96%; stretches Bi–O"}, {"frequency_cm-1": 340, "symmetry": "A", "area_percent_of_strongest": "<1", "kinetic_energy_and_motion": "O 97%; stretches Bi–O"}, {"frequency_cm-1": 351, "symmetry": "A", "area_percent_of_strongest": 16, "kinetic_energy_and_motion": "O 99%"}, {"frequency_cm-1": 378, "symmetry": "A", "area_percent_of_strongest": "<1", "kinetic_energy_and_motion": "O 99%"}, {"frequency_cm-1": 379, "symmetry": "A", "area_percent_of_strongest": "<1", "kinetic_energy_and_motion": "O 99%; stretches Bi–O"}, {"frequency_cm-1": 414, "symmetry": "A", "area_percent_of_strongest": "<1", "kinetic_energy_and_motion": "O 99%; stretches Bi–O"}, {"frequency_cm-1": 420, "symmetry": "A", "area_percent_of_strongest": "<1", "kinetic_energy_and_motion": "O 99%; stretches Bi–O"}, {"frequency_cm-1": 430, "symmetry": "A", "area_percent_of_strongest": "<1", "kinetic_energy_and_motion": "O 99%; stretches Bi–O"}, {"frequency_cm-1": 431, "symmetry": "A", "area_percent_of_strongest": "<1", "kinetic_energy_and_motion": "O 99%; stretches Bi–O"}, {"frequency_cm-1": 435, "symmetry": "A", "area_percent_of_strongest": "<1", "kinetic_energy_and_motion": "O 99%; stretches Bi–O"}, {"frequency_cm-1": 445, "symmetry": "A", "area_percent_of_strongest": 3, "kinetic_energy_and_motion": "O 99%; stretches Bi–O"}, {"frequency_cm-1": 451, "symmetry": "A", "area_percent_of_strongest": "<1", "kinetic_energy_and_motion": "O 100%; stretches Bi–O"}, {"frequency_cm-1": 469, "symmetry": "A", "area_percent_of_strongest": "<1", "kinetic_energy_and_motion": "O 97%; stretches Bi–O"}, {"frequency_cm-1": 471, "symmetry": "A", "area_percent_of_strongest": "<1", "kinetic_energy_and_motion": "O 97%; stretches Bi–O"}, {"frequency_cm-1": 474, "symmetry": "A", "area_percent_of_strongest": "<1", "kinetic_energy_and_motion": "O 96%; stretches Bi–O"}, {"frequency_cm-1": 489, "symmetry": "A", "area_percent_of_strongest": "<1", "kinetic_energy_and_motion": "O 97%; stretches Bi–O"}, {"frequency_cm-1": 489, "symmetry": "A", "area_percent_of_strongest": "<1", "kinetic_energy_and_motion": "O 97%; stretches Bi–O"}, {"frequency_cm-1": 499, "symmetry": "A", "area_percent_of_strongest": "<1", "kinetic_energy_and_motion": "O 97%; stretches Bi–O"}, {"frequency_cm-1": 505, "symmetry": "A", "area_percent_of_strongest": "<1", "kinetic_energy_and_motion": "O 97%; stretches Bi–O"}, {"frequency_cm-1": 509, "symmetry": "A", "area_percent_of_strongest": "<1", "kinetic_energy_and_motion": "O 97%; stretches Bi–O"}, {"frequency_cm-1": 514, "symmetry": "A", "area_percent_of_strongest": 5, "kinetic_energy_and_motion": "O 98%; stretches Bi–O"}, {"frequency_cm-1": 530, "symmetry": "A", "area_percent_of_strongest": 7, "kinetic_energy_and_motion": "O 97%; stretches Bi–O"}, {"frequency_cm-1": 548, "symmetry": "A", "area_percent_of_strongest": 1, "kinetic_energy_and_motion": "O 97%; stretches Bi–O"}, {"frequency_cm-1": 599, "symmetry": "A", "area_percent_of_strongest": "<1", "kinetic_energy_and_motion": "O 97%; stretches Bi–O"}, {"frequency_cm-1": 604, "symmetry": "A", "area_percent_of_strongest": "<1", "kinetic_energy_and_motion": "O 97%; stretches Bi–O"}, {"frequency_cm-1": 611, "symmetry": "A", "area_percent_of_strongest": "<1", "kinetic_energy_and_motion": "O 97%; stretches Bi–O"}, {"frequency_cm-1": 614, "symmetry": "A", "area_percent_of_strongest": "<1", "kinetic_energy_and_motion": "O 96%; stretches Bi–O"}, {"frequency_cm-1": 615, "symmetry": "A", "area_percent_of_strongest": "<1", "kinetic_energy_and_motion": "O 96%; stretches Bi–O"}, {"frequency_cm-1": 625, "symmetry": "A", "area_percent_of_strongest": "<1", "kinetic_energy_and_motion": "O 96%; stretches Bi–O"}, {"frequency_cm-1": 809, "symmetry": "A", "area_percent_of_strongest": 1, "kinetic_energy_and_motion": "O 78%, Mo 21%; stretches Mo–O antisymmetrically"}, {"frequency_cm-1": 816, "symmetry": "A", "area_percent_of_strongest": "<1", "kinetic_energy_and_motion": "O 79%, Mo 21%; stretches Mo–O antisymmetrically"}, {"frequency_cm-1": 826, "symmetry": "A", "area_percent_of_strongest": "<1", "kinetic_energy_and_motion": "O 79%, Mo 21%; stretches Mo–O antisymmetrically"}, {"frequency_cm-1": 899, "symmetry": "A", "area_percent_of_strongest": 15, "kinetic_energy_and_motion": "O 100%; stretches Mo–O symmetrically"}], "optical_modes_by_where_symmetry_allows_them": {"Raman and infrared": "114A"}, "mean_electronic_permittivity": 5.18}, "ground_state": {"method": "r²SCAN", "program": "dft", "energy_above_hull_meV_per_atom": 0, "magnetic_order": "none"}, "notes_on_the_results": {"notes": ["Its lines under 50 cm⁻¹ aren't counted among the strongest, in the shares or in the efficiencies. They lie close to the laser's own line, and their areas go nearly as the inverse square of an unsure frequency. As calculated, and in percent of the strongest line above 50 cm⁻¹, those areas are 7 at 23, 13 at 30, 9 at 32, under 1 at 41, 1 at 44 and under 1 at 45 cm⁻¹.", "In the vibration at 143 cm⁻¹, with the largest move of an atom taken as 0.1 Å, the first-order changes of length include +0.01 to +0.04 Å for Bi–O (2.08 to 2.41 Å long, and changing most at 2.21).", "For the three strongest lines above 50 cm⁻¹, the sites with at least 15% of the kinetic energy are: none in the A line at 143 cm⁻¹; none in the A line at 351 cm⁻¹; O7 (29%), O13 (26%), O15 (23%) and O12 (21%) in the A line at 899 cm⁻¹. An element's sites are numbered in the structure's order.", "The remaining notes are on the crystal's structure and ground state.", "The ground state's band edges weren't searched for again with spin–orbit coupling, so its gap with that may be too wide.", "Without spin–orbit coupling, a wide gap in r²SCAN of an oxide of Bi is typically within about 10% of the measured edge of absorption."]}, "run_times": {"this_property": ["r²SCAN DFPT Γ-point phonons, permittivity and Born charges with their ground state (39 atoms, 3×3×3 k-mesh, further k-points of its own for the field's response): 16 min on 16 vCPUs (Intel Xeon).", "r²SCAN DFPT Raman tensors and χ⁽²⁾ with their ground state (39 atoms, 2×2×2 k-mesh, 3×3×3 k-mesh for the density and further k-points of its own for the field's response): 14 min on 16 vCPUs (Intel Xeon).", "Together these used 8.0 vCPU-hours."]}}